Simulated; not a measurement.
{"formula": "Ru2CrSn", "space_group": "Fm-3m", "property": "altermagnetism and spin splitting", "method": {"name": "r²SCAN", "program": "dft", "known_error": "Its classing of a given order agreed with a second analysis for all 137 antiferromagnets in our tests, so it is as sure as the calculated order and structure."}, "notes": ["The values leave out spin–orbit coupling.", "The remaining notes are on the crystal's structure and ground state.", "r²SCAN can give a metal moments that are too large, or that the real one lacks, and can choose the wrong order."], "values": {"is_altermagnet": false, "largest_spin_moment_within_a_sphere_μB": 2.57}, "structure": {"cell": {"a": 6.19}, "sites": [["Ru", "8c", 0.25, 0.25, 0.25], ["Cr", "4a", 0, 0, 0], ["Sn", "4b", 0.5, 0.5, 0.5]], "relaxed_in": "r²SCAN", "starting_structure": "a calculated one from the Materials Cloud three-dimensional crystals database, as copied in the data set Massive Atomic Diversity"}, "ground_state": {"method": "r²SCAN", "program": "dft", "energy_above_hull_meV_per_atom": 0, "magnetic_order": "antiferromagnetic"}, "notes_on_the_results": {"notes": ["In the calculated order, spins are opposed in 2/3 of the Cr–Cr pairs at 4.38 Å and in 1/3 at 6.19 Å. The real crystal's pattern can be another.", "It isn't an altermagnet, since a translation takes one spin's atoms to the other's, which makes the two spins' bands the same at every k-point. None of the orders that were searched is one.", "The remaining notes are on the crystal's structure and ground state.", "Spin–orbit coupling takes the ground state's density of states at the Fermi level from 0.04 to 0.42 per eV per atom."]}}